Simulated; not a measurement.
{"formula": "Ba2Ni3Ge2", "space_group": "Pmma", "property": "relaxed structure and formation energy", "method": {"name": "r²SCAN", "program": "dft", "known_error": "On alloys and other crystals with few anions or none in our tests, it missed measured formation enthalpies by 0.05 eV per atom and volumes by 1.5% on average. Its competing phases and elements may have used any of our builds. Put on one zero, their energies agreed within 0.13 meV per atom in nine of ten, but about one magnetic run in fifty ended in another state."}, "notes": ["A learned potential took the relaxation's first steps, and DFT finished it. No distortion of lower symmetry was looked for, except any that an order of spins or orbitals brings, so the crystal may be unstable against one.", "The hull is built from a list of measured and predicted phases of these elements, in the same method. Most of those were relaxed by a learned potential and then loosely by DFT, which in a few left the potential's cell as it was.", "In our tests the cohesive energies of 22 transition metals missed by 0.4 eV per atom on average, and a compound carries its elements' errors in proportion.", "The states at the Fermi level are averaged over about 0.1 eV.", "A label such as Ba1 counts that element's sites, in the structure's order.", "The formation energy is relative to bcc Ba, ferromagnetic fcc Ni and diamond Ge.", "Our list of phases has no other structure of this formula, so none was compared."], "values": {"formation_energy_eV_per_atom": -0.377, "energy_above_hull_meV_per_atom": 93, "cohesive_energy_eV_per_atom": 4.06, "band_gap_eV": 0.0, "states_at_fermi_level_per_eV_per_atom": 0.61, "unenhanced_sommerfeld_coefficient_mJ_per_K2_per_mol_of_atoms": 1.44, "density_g_per_cm3": 6.63, "volume_Å3_per_atom": 21.32, "magnetic_order": "none", "dimensions_of_bonding": 3, "is_polar": false, "nearest_neighbours_Å": {"Ni–Ge": 2.31, "Ba–Ni": 2.99, "Ba–Ge": 3.34}, "neighbours": {"Ba1": "6 Ge (4 at 3.34 and 2 at 3.90 Å), 6 Ni (2 at 3.55 and 4 at 3.61 Å) and 6 Ba (4 at 3.93 and 2 at 4.10 Å)", "Ba2": "6 Ni (2 at 2.99, 2 at 3.10 and 2 at 3.41 Å), 5 Ge (4 at 3.45 and 1 at 3.63 Å) and 4 Ba at 3.93 Å [1 more Ge at 4.16 Å]", "Ni1": "4 Ge (2 at 2.50 and 2 at 2.64 Å), 4 Ni at 2.62 Å and 4 Ba (2 at 3.41 and 2 at 3.55 Å)", "Ni2": "3 Ge (1 at 2.31 and 2 at 2.40 Å), 3 Ni (1 at 2.50 and 2 at 2.62 Å) and 4 Ba (1 at 2.99, 1 at 3.10 and 2 at 3.61 Å) [1 more Ni at 3.22 Å]", "Ge1": "6 Ni (4 at 2.40 and 2 at 2.64 Å) and 6 Ba (4 at 3.45 and 2 at 3.90 Å)", "Ge2": "4 Ni (2 at 2.31 and 2 at 2.50 Å) and 5 Ba (4 at 3.34 and 1 at 3.63 Å) [1 more Ba at 4.16 Å]"}, "lowest_mixture_of_other_formulas": [{"formula": "BaNiGe", "space_group": "Pnma", "share_of_atoms": 0.857, "formation_energy_eV_per_atom": -0.548}, {"formula": "Ni", "share_of_atoms": 0.143}], "energy_above_that_mixture_meV_per_atom": 93}, "structure": {"cell": {"a": 9.355, "b": 4.096, "c": 7.791}, "sites": [["Ba", "2a", 0, 0, 0], ["Ba", "2f", 0.25, 0.5, 0.308], ["Ni", "2e", 0.25, 0, 0.658], ["Ni", "4j", 0.0776, 0.5, 0.6305], ["Ge", "2c", 0, 0, 0.5], ["Ge", "2f", 0.25, 0.5, 0.8425]], "relaxed_in": "r²SCAN", "before_relaxation": {"source": "a guess, made by putting other elements into another crystal's structure, and relaxing or resizing it with learned potentials", "space_group": "Pmma", "cell": {"a": 9.692, "b": 4.057, "c": 7.606}, "sites": [["Ba", "2a", 0, 0, 0], ["Ba", "2f", 0.25, 0.5, 0.3146], ["Ni", "2e", 0.25, 0, 0.6631], ["Ni", "4j", 0.0757, 0.5, 0.634], ["Ge", "2c", 0, 0, 0.5], ["Ge", "2f", 0.25, 0.5, 0.8427]]}}, "notes_on_the_results": {"notes": ["The relaxed crystal is itself among the listed phases, one built by analogy with a form of Ca₂Ni₃Ge₂.", "No lower state came from starting with parallel or opposed spins. The first, coarse run had moments, which died in the relaxation."]}, "run_times": {"relaxation_and_ground_state": ["The learned potential PET-OMat, first guess at the structure, which DFT may not use (14 atoms): 10 s on 4 vCPUs (AMD EPYC).", "r²SCAN single point, 4 runs (14 atoms): from 32 s (36 k-points, spin-polarised) to 36 s (144 k-points, light settings) on 4 vCPUs (Intel Xeon), summing to 2.3 min.", "r²SCAN single point, 9 runs: from 10 s to 45 s (both of those: 14 atoms, 120 k-points, spin-polarised, light settings) on 16 vCPUs, summing to 4.0 min.", "r²SCAN relaxation, 2 runs (14 atoms, 126 k-points, spin-polarised, 8 steps): 59 to 72 s each on 16 vCPUs (Intel Xeon).", "r²SCAN single point with band energies (14 atoms, 168 k-points, bands at 156 k-points): 28 s on 16 vCPUs (Intel Xeon).", "Together these used 1.9 vCPU-hours."]}}